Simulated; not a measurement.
{"fragment": "cyclo[CH2CH2CH2CHCH]", "formula": "C5H8", "face": "C49-TiSi₂(021)", "about": "Part of a network of reactions for the thermal atomic layer deposition of TiSi2 on itself. The slab was cut from the crystal at rev-vdW-DF2's lattice (a = 3.537, b = 13.585, c = 3.572 Å), and is 8.6 Å thick, with its lowest 56% of atoms held and Si outermost. In rev-vdW-DF2 it had the lowest surface energy, by only 0.1%, of 34 endings of 9 low-index faces that aren't polar, each in its smallest cell, at chemical potentials midway between those of the film's equilibria with its two neighbouring solids. In rev-vdW-DF2's tests of this slab with Cl, CO and an adatom, a finer k-mesh than the energies' moved an energy of adsorption by up to 0.010 eV (0.7%), a wider cell (where the site was the same) by 0.01 eV (0.8%), and more held layers by 0.04 eV (3.3%), where the percentages are of those energies' mean size. By rev-vdW-DF2's static energies this ending would take up more Si even at the film's Si-poor limit, so a lone fragment here binds to a face that would probably be partly covered. The solid TiSi2 of a cycle's reactions is the usual form, against which this one's static energy is -0.015 eV an atom in rev-vdW-DF2. The film is taken to be this form of the crystal, though it may grow in another, or be amorphous.", "method": "Plane-wave PAW DFT. rev-vdW-DF2 made the structures and vibrations, from starts that learned potentials proposed, and r²SCAN+rVV10, optB88-vdW and RPBE are single points on those structures. optB88-vdW is close kin to rev-vdW-DF2, so their agreement shows little, and RPBE has no dispersion, so it binds large fragments too weakly. A star marks what is adsorbed. Each fragment is alone in its cell on a clean face, where a film that grows is crowded and rough. Energies are electronic, with no zero-point energy unless they say so. The slab is Ti30Si60, with its lowest 50 atoms held, in a cell of 1.36 nm² by 25 Å, with a dipole correction. Its k-mesh is 2×2 shifted for structures and 3×3 for energies, which are extrapolated from a Gaussian smearing of 0.2 eV. Each energy had a search for lower electronic states. rev-vdW-DF2's also tested for a magnet, and the other methods have spin only where it found one. Free molecules and solids were relaxed in rev-vdW-DF2 too, in cells and meshes of their own, and each method has one cutoff for them and the slab. Atoms count as bonded within 1.22 times the sum of their covalent radii plus 0.1 Å, and hollows of different stacking aren't told apart. Wavenumbers are with the slab held still, so by the reduced mass the stretch of a bond to one of its atoms is too low, by up to about half where that atom is much the lighter.", "search": "The learned potential PET-MAD relaxed 112 starts, which were made by docking it at random sites. It then tried 96 changes to the lowest. Another learned potential relaxed 144 more starts. DFT relaxed 3 of the proposed structures.", "known_errors": ["Against 9 binding energies of H, O and small molecules on Ru, Rh and Ir, derived from measurements, the mean absolute error was 0.33 eV (29% of the mean size) in rev-vdW-DF2, 0.49 (43%) in r²SCAN+rVV10, 0.33 (29%) in optB88-vdW and 0.29 (25%) in RPBE. In rev-vdW-DF2, all of them were too strong. RPBE's error is mostly that of NH₃ and two alkanes, which it binds too weakly or not at all. In rev-vdW-DF2, 7 differences between them of over 0.2 eV (0.61 on average) were 25% off, and 100% had the right sign. So rev-vdW-DF2 missed our pass mark (0.2 eV and 25%, with differences under 50% off and 85% right in sign). Trends between faces are barely tested. No measured case had a halogen, a precursor or a large ligand, or was on Mo or a compound.", "A random 75 early fragments were searched again, about three times as hard and from another seed. In rev-vdW-DF2 that found a state over 0.1 eV lower (3% of a mean formation energy) in 6 of them, by at most 0.8 eV. The larger ones among them had had about 50 to 65 starts on PET-MAD, where later ones have 112."], "adsorption_energy_eV": {"reaction": "cyclo[CH2CH2CH2CHCH](g) → cyclo[CH2CH2CH2CHCH]*", "rev-vdW-DF2": -1.25, "r²SCAN+rVV10": -1.45, "optB88-vdW": -1.23, "RPBE": -0.25, "range": "1.20 eV, 115% of their mean size (0.22 eV without RPBE)", "signs": "agree"}, "formation_energy_eV": {"reaction": "5 CH4(g) → cyclo[CH2CH2CH2CHCH]* + 6 H2(g)", "rev-vdW-DF2": 3.56, "r²SCAN+rVV10": 3.98, "optB88-vdW": 3.57, "RPBE": 5.12, "range": "1.56 eV, 38% of their mean size (0.42 eV without RPBE)", "signs": "agree"}, "desorption": {"about": "Whole, by detailed balance with an ideal gas, assuming that every collision sticks with no barrier, on 15 sites a nm². It may react sooner. The adsorbate's atoms vibrate harmonically on a rigid slab, with imaginary modes and those under 50 cm⁻¹ raised to that, which understates the entropy of what is loosely bound.", "°C": [200, 300, 400], "rev-vdW-DF2_zero_point_change_on_adsorbing_eV": 0.03, "free_energy_of_adsorption_at_10_Pa_eV": {"rev-vdW-DF2": [0.11, 0.39, 0.67], "r²SCAN+rVV10": [-0.08, 0.19, 0.47], "optB88-vdW": [0.13, 0.41, 0.69]}, "log10_rate_constant_per_s": {"rev-vdW-DF2": [5.2, 7.4, 8.9], "r²SCAN+rVV10": [3.1, 5.7, 7.4], "optB88-vdW": [5.4, 7.6, 9.1], "range": [2.3, 1.9, 1.7]}, "unbound_at_this_structure_or_too_weakly_bound_for_a_rate_in": ["RPBE"]}, "in_rev-vdW-DF2": {"bonded": "C to 1 Si (×2)", "bonds_to_the_slab_Å": {"C1–Si(s)": [1.96], "C3–Si(s)": [1.96]}, "own_bonds_Å": {"C1–C3": 1.59, "C3–C5": 1.55, "C5–C8": 1.53, "C1–C11": 1.55, "C8–C11": 1.53}, "bader_charge_e": -1.15, "bader_charges_e": {"C1": -0.6, "C3": -0.6, "C5": 0.04, "C8": 0.05, "C11": 0.04}, "work_function_eV": {"clean": 4.95, "with_it": 4.4}, "largest_move_of_a_slab_atom_Å": 0.27, "wavenumbers_cm-1": "41 57 140 192 261 264 398 520 566 663 795 851 855 897 911 966 997 1001 1063 1077 1136 1174 1183 1216 1240 1275 1289 1291 1426 1434 1444 2786 2793 2908 2909 2937 2989 2991 2995", "poses_and_their_eV_above_it_on_the_structures_mesh": [["C to 1 Si (×2)", 0.0], ["C to 1 Si (×2)", 0.04], ["C to 1 Si (×2)", 0.14]], "structure_Å": "C1 0.00 0.00 1.23; H2 0.94 0.59 1.34; C3 -1.20 1.04 1.23; H4 -0.75 2.05 1.34; C5 -2.00 0.74 2.53; H6 -2.80 0.01 2.32; H7 -2.47 1.64 2.93; C8 -0.96 0.10 3.46; H9 -0.29 0.87 3.87; H10 -1.43 -0.44 4.31; C11 -0.18 -0.83 2.53; H12 -0.79 -1.73 2.32; H13 0.78 -1.17 2.93; Si(s) 0.10 -1.11 -0.38; Si(s) -2.31 0.99 -0.38"}, "run_times": ["a search for a fragment's poses with the learned potential PET-MAD (103 atoms): 773 s on 16 vCPUs (AMD EPYC).", "relaxations with a learned potential, and not DFT (103 atoms): 27 s on one shared H100.", "rev-vdW-DF2 relaxation of a slab, 4 runs (90 to 103 atoms): 52 to 505 s each on 16 vCPUs (AMD EPYC, Intel Xeon).", "rev-vdW-DF2 single point on a slab, with a search for lower electronic states, 3 runs (90 to 103 atoms): 31 to 449 s each on 16 vCPUs (AMD EPYC, Intel Xeon).", "r²SCAN+rVV10 single point on a slab, with a search for lower electronic states, 2 runs (90 to 103 atoms): 119 to 409 s each on 16 vCPUs (AMD EPYC, Intel Xeon).", "optB88-vdW single point on a slab, with a search for lower electronic states, 2 runs (90 to 103 atoms): 33 to 60 s each on 16 vCPUs (AMD EPYC).", "RPBE single point on a slab, with a search for lower electronic states, 2 runs (90 to 103 atoms): 42 to 44 s each on 16 vCPUs (AMD EPYC).", "rev-vdW-DF2 force constants of an adsorbate by finite differences in the DFT code, 3 runs (103 atoms): 421 to 871 s each on 16 vCPUs (AMD EPYC, Intel Xeon)."]}